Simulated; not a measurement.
{"formula": "LiNbO3", "space_group": "Pnma", "property": "elastic stiffness", "method": {"name": "r²SCAN, from the stresses under strains of about 1% with the atoms relaxed, at 0 K", "program": "dft", "known_error": "In our tests of r²SCAN on semiconductors and insulators without moments, the bulk modulus was typically 6% from the measured one (167 crystals), and the shear modulus 4%, mostly too high (57)."}, "notes": ["The constants are the independent ones, in Voigt's notation, with x along a and y in the plane of a and b.", "The first three moduli are a polycrystal's, as Hill's means of Reuss's and Voigt's bounds, and they give the sound speeds and the Debye temperature. The hydrostatic bulk modulus is a single crystal's, in the limit of zero pressure. The minimum conductivity is Cahill's estimate of what vibrations alone would carry in the same solid fully disordered, at high temperature, and isn't the crystal's.", "An elastically stable crystal can still have unstable vibrations.", "The remaining notes are on the crystal's structure and ground state.", "The gap in r²SCAN is typically 20 to 30% too narrow, by our tests."], "values": {"bulk_modulus_GPa": 116, "shear_modulus_GPa": 103, "young_modulus_GPa": 239, "poisson_ratio": 0.16, "elastically_stable": true, "elastic_constants_GPa": {"C11": 223, "C12": 32.6, "C13": 68.4, "C22": 350, "C23": 15.8, "C33": 242, "C44": 87.2, "C55": 149, "C66": 71.8}, "density_g_per_cm3": 4.66, "hydrostatic_bulk_modulus_GPa": 115, "bulk_modulus_bounds_GPa": [115, 117], "shear_modulus_bounds_GPa": [97.9, 108], "universal_anisotropy_index": 0.54, "bulk_over_shear_modulus": 1.12, "young_moduli_along_x_y_z_GPa": [202, 345, 221], "linear_compressibilities_along_x_y_z_per_TPa": [3.18, 2.42, 3.07], "longitudinal_sound_speed_km_per_s": 7.38, "transverse_sound_speed_km_per_s": 4.71, "mean_sound_speed_km_per_s": 5.17, "debye_temperature_K": 702, "minimum_lattice_thermal_conductivity_W_per_m_K": 1.9}, "measured": ["Measured on LiNbO3 (R3c): Debye temperature 572.2 K (298 K, from elastic constants, Hill average from single-crystal elastic constants, ultrasonic pulse).", "Measured on LiNbO3 (R3c): Debye temperature 503 K (diffraction, niobium-rich crystal, X-ray Debye-Waller factor).", "Measured on LiNbO3 (R3c): Debye temperature 503 K.", "Measured on LiNbO3 (trigonal, R3c): Poisson's ratio 0.258 (single crystal, 293 K, Hill average of single-crystal constants, adiabatic, resonance).", "Measured on LiNbO3 (R3c): Poisson's ratio 0.25.", "Measured on LiNbO3 (R3c): Young's modulus 170 GPa.", "Measured on LiNbO3 (R3c): bulk modulus 112 GPa.", "Measured on LiNbO3 (trigonal, R3c): bulk modulus 114.9 GPa (single crystal, 293 K, Hill average of single-crystal constants, adiabatic, resonance).", "Measured on LiNbO3 (trigonal 3m, R3c): density 4.64 g/cm³ (single crystal).", "Measured on LiNbO3 (trigonal, R3c): density 4.64 g/cm³ (X-ray density).", "Measured on LiNbO3 (R3c): longitudinal speed of sound 7.4 km/s.", "Measured on LiNbO3 (R3c): shear modulus 68 GPa.", "Measured on LiNbO3 (R3c): transverse speed of sound 3600 m/s, or 3.6 km/s (single crystal, quasi-shear wave, about 5 deg from Z axis in Y-Z plane).", "Measured on LiNbO3 (R3c): transverse speed of sound 3600 m/s (single crystal, quasi-shear wave, about 5 deg from Z axis in Y-Z plane).", "Measured on LiNbO3 (trigonal, R3c): transverse speed of sound 3.777 km/s (single crystal, 293 K, Hill average of single-crystal constants, adiabatic, resonance)."], "structure": {"cell": {"a": 5.411, "b": 7.534, "c": 5.174}, "sites": [["Li", "4c", 0.0055, 0.25, 0.4994], ["Nb", "4a", 0, 0, 0], ["O", "4c", 0.4662, 0.25, 0.6177], ["O", "8d", 0.1903, 0.5597, 0.6843]], "relaxed_in": "r²SCAN", "starting_structure": "a calculated one from the Open Quantum Materials Database"}, "ground_state": {"method": "r²SCAN", "program": "dft", "energy_above_hull_meV_per_atom": 38, "magnetic_order": "none"}, "notes_on_the_results": {"notes": ["The remaining notes are on the crystal's structure and ground state.", "The crystal lies 38 meV per atom above another structure of this formula, a measured one (COD 2101175) in space group R3c."]}, "run_times": {"this_property": ["r²SCAN relaxation in a fixed cell for the elastic constants, 7 runs (20 atoms, 96 k-points): from 7 s (1 step) to 26 s (5 steps) on 16 vCPUs (Intel Xeon), summing to 2.0 min."]}}